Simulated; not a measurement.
{"title": "Diffusion of Sn through TaB₂, by Ta vacancies", "series": ["Guests in TaB₂, on the Ta site", "Sn in conducting borides, oxides and phosphides, on a metal's site"], "method": "Plane-wave PAW DFT in our DFT code, in a neutral periodic cell of the ideal crystal, of fixed size, at 0 K, with no zero-point energy or spin–orbit coupling. The learned potential PET-OMat-S 1.0 proposed starting structures, and gives none of the values. r²SCAN relaxed them with quicker settings: a 2×2×2 k-mesh, a smearing of 0.2 eV, coarser grids, larger cores for a host's late metals, and plane waves that fade out around 390 eV. r²SCAN's energies are single points at those structures, on a 6×6×5 mesh (interpolated from a coarser one) with that cutoff at 390 eV and a search for lower electronic and magnetic states, and are extrapolated from a smearing of 0.1 eV to none. PBEsol, RPBE and optB86b-vdW gave single points on the coarse mesh, with spin only where r²SCAN has moments and with those structures stretched to each one's own lattice, and take r²SCAN's correction for the mesh. Tantalum has 13 valence electrons.", "search": "The potential found 7 forms and tried 46 paths between them. r²SCAN then made 9 relaxations, screened the saddles that could matter by single points, and made 4 climbing-image elastic bands, from bent starts. No saddle's vibrations were calculated. The search allows one vacancy, within 5.6 Å of the guest, and at most one host atom on a wrong site, so it leaves out clusters of vacancies. This is diffusion through the perfect lattice, while in a real film grain boundaries are often much faster.", "definitions": "The migration barrier is the highest saddle of the lowest path found on which the guest can travel without end, over the defect's lowest form. The pair has to travel as a whole, so the vacancy must also get round the guest, or leave it and come back. A binding energy is positive where the two attract. The activation energies are the highest saddle over the lone guest on its site, with and without the cost of making the vacancy, and hold at low temperature while few guests are paired. But where a vacancy costs less than the binding energy, most guests on these sites are paired in equilibrium, so the one with equilibrium vacancies counts from the pair, and equals the migration barrier. Clusters aren't allowed for. A guest that prefers another sort of site has to pay that difference too. A removed host atom joins its own pure element (body-centred cubic Ta; α-rhombohedral B), so energies for different sites aren't for one equilibrium. A relaxation volume is by how much the defect would swell the crystal at a fixed shape (which the bulk modulus also assumes), and directions are on the conventional cell's three axes.", "known_errors": "Against measurements, the main method's activation energies with equilibrium vacancies, taken at a pure element's chemical potential or midway between the two and not at these records' narrower limits, were 51% off on average (2.25 eV, and at worst 101% too high, for Mo in MoSi₂) for 10 cases in TiC, ZrC, NbC, NiAl, MoSi₂, TiSi₂, CoSi₂ and TiN, and 9 were too high. That misses our mark for the values. The other functionals erred alike. The cell's size and the search's limits explain a part. The rest, which wasn't tested, is probably that real samples are off stoichiometry, and diffuse by clusters of defects or along boundaries. So diffusion in a real film may be many decades faster. The barrier wasn't checked apart from the other terms. In tests, a final mesh 1.6 times as dense moved 9 barriers by 0.01 eV on average (0.4% of their size, and 0.03 eV at most), and 21 vacancies' formation energies by 0.03 eV on average (1.4% of their size, and 0.13 eV at most). Cells of twice the size moved 14 barriers by 0.09 eV on average (3.0% of their size, and 0.39 eV at most), and 12 vacancies' formation energies by 0.07 eV on average (2.3% of their size, and 0.29 eV at most). VASP in our DFT code's place moved 7 barriers by 0.01 eV on average (0.3% of their size, and 0.02 eV at most), and 4 vacancies' formation energies by 0.01 eV on average (0.3% of their size, and 0.02 eV at most). The search can miss a lower path or form. Of 53 routes that a test searched again, twice as hard and with other potentials, 4 ended with a saddle or a resting form over 0.1 eV lower, and 2 with one that much higher, by up to 23% of the barrier. Binding energies are less sure in proportion. The denser mesh moved 7 of them by 0.03 eV on average (9% of their size, and 0.06 eV at most), and the larger cells moved 10 by 0.04 eV (10%, and 0.14 eV at most).", "host": {"name": "TaB₂", "structure": "AlB₂ type", "space_group": "P6/mmm (191)", "r²SCAN lattice constants, Å": [3.09, 3.09, 3.304], "r²SCAN bulk modulus, GPa": 315, "supercell": "192 sites, at least 12.36 Å from their images", "formation energy, eV per atom": {"r²SCAN": -0.68, "PBEsol": -0.71, "RPBE": -0.63, "optB86b-vdW": -0.66}, "r²SCAN mean Bader charges, e": {"Ta": 1.53, "B": -0.76}}, "values": {"migration barrier, eV": {"r²SCAN": 4.99, "PBEsol": 5.3, "RPBE": 4.87, "optB86b-vdW": 4.95}, "vacancy's formation energy, eV": {"against pure Ta": {"r²SCAN": 0.17, "PBEsol": 0.76, "RPBE": 0.18, "optB86b-vdW": 0.42}}, "binding energy of the lowest pair, eV": {"r²SCAN": 0.38, "PBEsol": 0.32, "RPBE": 0.29, "optB86b-vdW": 0.3}, "activation energy at a fixed concentration of vacancies, eV": {"r²SCAN": 4.61, "PBEsol": 4.98, "RPBE": 4.58, "optB86b-vdW": 4.65}, "r²SCAN binding energy of a pair 5.35 Å apart, partly with the quicker settings, eV": 0.02, "the path's highest hop that moves the guest": {"in which": "the guest moves 2.48 Å", "its top over the lowest pair, eV": {"r²SCAN": 0.93, "PBEsol": 1.08, "RPBE": 1.05, "optB86b-vdW": 0.99}}, "directions": "That barrier is for travel within the (0 0 1) plane or any equivalent. A vacancy that goes further than 5.6 Å from the guest wasn't tried, and might open more directions at that barrier.", "migration barrier in all three dimensions (an upper bound), eV": {"r²SCAN": 7.9, "PBEsol": 8.22, "RPBE": 7.42, "optB86b-vdW": 7.75}, "agreement": "r²SCAN, PBEsol, RPBE and optB86b-vdW put the migration barrier from 4.87 to 5.30 eV, a spread of 9% of r²SCAN's value."}, "rates": {"about": "Each is log₁₀ of a rate in s⁻¹, as ν exp(−E/kT) with that functional's energy. ν is 3.7 THz, the frequency in a sine-shaped well of the limiting hop's r²SCAN height, length and mass. That leaves out the entropy and the number of equivalent hops, which can add two or more decades, and an error of 0.1 eV is 0.75 decades at 400 °C.", "one pair's passages over the highest saddle": {"100 °C": {"r²SCAN": -54.8, "PBEsol": -59.0, "RPBE": -53.2, "optB86b-vdW": -54.3}, "400 °C": {"r²SCAN": -24.8, "PBEsol": -27.1, "RPBE": -23.9, "optB86b-vdW": -24.5}, "800 °C": {"r²SCAN": -10.9, "PBEsol": -12.3, "RPBE": -10.3, "optB86b-vdW": -10.7}}}, "the lowest form, in r²SCAN": {"form": "The guest is on a site of Ta, 0.3 Å from its centre. Empty site: Ta (2.8 Å from the guest).", "guest's nearest atoms' distances, Å": {"B": [2.33, 2.33, 2.33, 2.33, 2.51, 2.51, 2.51, 2.51, 2.63, 2.63, 2.64, 2.64], "Ta": [2.97, 2.97]}, "guest's Bader charge, e": 1.26, "guest's Bader volume, Å³": 12.7, "guest's moment, μB": 0.0, "relaxation volume, Å³": 2.3, "atoms around the guest (x y z from it, Å)": "B 1.41 -0.65 -1.74; B 1.41 -0.65 1.74; B -0.15 -1.55 -1.74; B -0.15 -1.55 1.74; B 1.41 1.16 -1.72; B 1.40 1.16 1.72; B -1.72 -0.64 -1.72; B -1.72 -0.64 1.72; B -0.15 2.03 -1.67; B -0.15 2.03 1.67; B -1.69 1.14 -1.67; B -1.69 1.14 1.67; Ta 2.96 0.26 0.00; Ta -1.71 -2.43 0.00; Ta 1.40 2.93 0.00; Ta -3.24 0.25 0.00; Ta -0.16 0.27 -3.39; Ta -0.16 0.27 3.39; Ta -1.72 2.96 0.00"}, "the highest saddle, in r²SCAN": {"on a hop in which": "an atom of Ta moves 3.1 Å", "that atom's nearest atoms' distances, Å": {"B": [2.09, 2.1, 2.26, 2.26, 2.56, 2.56, 2.56, 2.56], "Sn": [2.53]}, "guest's nearest atoms' distances, Å": {"B": [2.3, 2.3, 2.41, 2.41, 2.41, 2.41, 2.61, 2.61, 2.61, 2.61, 2.96, 2.96], "Ta": [2.53, 2.86, 2.86]}, "guest's Bader charge, e": 0.94, "guest's Bader volume, Å³": 12.4, "guest's moment, μB": 0.0, "relaxation volume, Å³": 9.8, "atoms around the guest (x y z from it, Å)": "B 0.00 1.45 1.78; B 0.00 1.45 -1.78; B -1.57 0.52 1.76; B 1.57 0.52 1.76; B -1.57 0.52 -1.76; B 1.57 0.52 -1.76; Ta 0.00 -2.53 0.00; B -1.51 -1.32 1.67; B 1.51 -1.32 1.67; B -1.51 -1.32 -1.67; B 1.51 -1.32 -1.67; Ta -1.58 2.38 0.00; Ta 1.59 2.38 0.00; B 0.00 -2.13 -2.05; B 0.00 -2.13 2.06; Ta -3.07 -0.40 0.00; Ta 3.07 -0.40 0.00; Ta 0.00 -0.34 3.45; Ta 0.00 -0.34 -3.45"}, "path": {"about": "Energies here are r²SCAN's with the quicker settings, over form A, which is the lowest with the final ones. These hops can be repeated without end, and each round advances the guest by 1.55 Å along [1 1 0] on average.", "forms": {"A": {"energy, eV": 0.0, "form": "The guest is on a site of Ta, 0.3 Å from its centre. Empty site: Ta (2.8 Å from the guest)."}}, "hops": [{"from": "A", "to": "A", "in which": "an atom of Ta moves 3.1 Å", "top, eV": 4.89}, {"from": "A", "to": "A", "in which": "the guest moves 2.48 Å", "top, eV": 0.97}]}, "notes_on_the_results": {"doubts": ["In r²SCAN this ideal crystal would gain by forming vacancies at any chemical potentials, so a real one probably differs from it, and nothing is given for an equilibrium."]}, "run_times": ["r²SCAN relaxation of the perfect supercell, in our DFT code (192 atoms): 106 s on 16 vCPUs (AMD EPYC).", "r²SCAN single points at the full cutoff, on the fine mesh with a search for lower electronic states, and on the coarse mesh, in our DFT code, 2 runs (191 to 192 atoms): 726 to 793 s each on 16 vCPUs (AMD EPYC).", "single points in PBEsol, RPBE, optB86b-vdW, in our DFT code, 2 runs (191 to 192 atoms): 202 to 213 s each on 8 vCPUs (AMD EPYC).", "relaxations of a reference crystal or molecule in each functional, in our DFT code, 8 runs (1 to 36 atoms): 5 to 49 s each on 8 vCPUs (AMD EPYC).", "a search for forms and paths with the learned potential PET-OMat-S 1.0, which only proposes structures (191 atoms): 853 s on 8 vCPUs (Intel Xeon).", "a stretch of the search for the lowest path, which is many r²SCAN relaxations and elastic bands, in our DFT code (191 atoms): 115 s on one H100.", "r²SCAN single points at the full cutoff, on the fine mesh with a search for lower electronic states, and on the coarse mesh, in our DFT code, 5 runs (191 to 192 atoms): 32 to 75 s each on one H100.", "single points in PBEsol, RPBE, optB86b-vdW, in our DFT code, 2 runs (191 to 192 atoms): 14 to 50 s each on one H100.", "a search for single sites' forms with the learned potential PET-OMat-S 1.0, which only proposes structures, 2 runs (191 to 192 atoms): 124 to 785 s each on 4 vCPUs (AMD EPYC).", "r²SCAN relaxations of one site, in our DFT code, 2 runs (191 to 192 atoms): 107 to 118 s each on 8 vCPUs (AMD EPYC, AMD EPYC 9755)."]}